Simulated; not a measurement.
{"material": "amorphous SiO₂/largely crystalline HfO₂ with an oxide layer of 75% Li and 25% Y", "family": "dipole layers between amorphous silica and largely crystalline hafnia", "design": {"dopant": "Y", "codopant": "Li", "share": 75}, "added_cations_1e14_per_cm2": {"Li": 5.44, "Y": 1.81}, "method": "Learned potentials made this structure. NEP89 quenched the two films, and PET-MAD relaxed them, and then, with every mass set to 25 u, melted the middle of the stack at 5000 K, held it at 3200 K for 4.5 ps, cooled it to 1400 K in 9 ps and then to 100 K, and relaxed it. r²SCAN at 500 eV (PAW, Γ point, dipole correction) then relaxed it for up to 12 steps, towards 0.12 eV/Å. Atoms tagged 0 stayed where the potentials put them, and those tagged 2 moved as one body. The undoped stacks' and crystalline oxides' values were calculated beforehand in the DFT code, with the same PAW files. A threshold shift is the vacuum step of a blank, which is the same stack with a layer of HfO₂, less this stack's.", "check_against_measurements": "This method missed its check: for six elements, differences between mean shifts were 0.32 V off, where 0.25 was allowed and predicting no change gives 0.44. That supports a large change's direction, and not its size. The other quantities are unchecked. No measured shift was compared for Li. Measured with Y alone, in other stacks: −0.14 V for 0.1 nm of its oxide, and −0.22 V for 0.7 nm (Zheng et al., IEEE Transactions on Electron Devices, 2022).", "limits": "There is no silicon channel, gate metal or fixed charge, and the layer was put at the interface by hand. The potentials have no explicit long-range electrostatics. PET-MAD's energies favour large dipoles more than r²SCAN's do, so it probably exaggerates differences between layers. The slab's free faces can set its gap. The melt's height is fixed by an assumed volume for each oxide, which the added thickness mostly repeats.", "note": "This is one small glass. Its step scatters from glass to glass by 0.6 to 1.2 V, depending on the layer, so only the mean of many is a prediction. A state's shares are as the DFT code divides it among the atoms, and another division would give other shares.", "zero_of_the_shifts": "The blank only adds HfO₂ to HfO₂, which should shift nothing, yet its vacuum step lies 0.26 ± 0.05 V from that of the stack with no layer, for an unknown cause. So the zero of these shifts is unsure by about that much, and those from the blank were mostly more negative than the measured ones.", "threshold_shift_of_all_cells_V": {"mean": -0.751, "standard_error": 0.082, "cells": 127, "mean_from_the_stack_with_no_layer": -0.49}, "r2SCAN": {"vacuum_step_hafnia_less_silica_eV": -0.383, "slab_gap_eV": 4.417, "highest_filled_state_shares": {"O": 0.94, "Si": 0.0, "Hf": 0.05, "Li": 0.01, "Y": 0.0}, "lowest_empty_state_shares": {"O": 0.39, "Si": 0.0, "Hf": 0.61, "Li": 0.0, "Y": 0.0}, "threshold_shift_V": -0.164, "largest_force_left_eV_per_angstrom": 0.264, "dopants": {"Li": {"effective_coordination_number": 2.84, "oxygen_bond_angstrom": 1.96, "share_of_its_oxygens_on_Si": 0.75, "share_of_its_oxygens_on_Hf": 0.44}, "Y": {"effective_coordination_number": 4.7, "oxygen_bond_angstrom": 2.234, "share_of_its_oxygens_on_Si": 0.7, "share_of_its_oxygens_on_Hf": 0.5}}, "Si_O_Si_bridges": 40, "oxygens_on_one_Si": 16, "O_O_bonds": 0}, "structure_from_the_learned_potentials": {"cell_angstrom": [10.5, 10.5, 28.0], "elements": "O O Si Si O O O O O Si O O O Si Si Si O O Si O Si O O Si O Si O Si O O O O O O O Si Si O Si O Si Si Si O O O Si Si O Si O O O O Si O O Si O O O O O O Si O O O O O Si O Hf O O O O Hf Hf Hf O O O O O Hf O Hf O Hf O O O O Hf Hf O O Hf O O O Hf Hf Hf O O O O Hf O O Hf O O Hf Hf O O O O O O O O Hf O Hf O O O O Hf O O O Hf Hf O Hf O O Hf O Li Li O Li Li Y O Y O Li Li O O O", "tags": "01011100010100111110101100111011011000000010000101000001101110110101001122121222111121212111222212121112122211222112112212211112111212212221121211111111111111", "positions_angstrom": [[4.548, 9.423, 6.398], [0.158, 5.002, 11.607], [1.286, 8.733, 9.008], [1.441, 0.935, 10.012], [3.655, 7.777, 15.132], [3.049, 1.008, 10.456], [8.358, 1.677, 8.569], [8.595, 7.397, 7.862], [8.01, 4.345, 7.674], [4.109, 7.181, 10.156], [7.079, 8.586, 5.909], [0.651, 1.415, 11.341], [4.397, 6.359, 8.786], [4.321, 5.8, 7.289], [5.457, 8.415, 11.626], [4.908, 8.486, 14.407], [9.005, 8.687, 10.24], [10.351, 1.588, 13.813], [9.254, 4.764, 10.85], [0.946, 1.65, 8.551], [9.331, 7.408, 9.294], [2.76, 8.645, 8.32], [5.843, 1.283, 9.783], [6.3, 3.457, 14.297], [8.089, 6.135, 5.683], [7.242, 4.876, 6.329], [6.908, 9.054, 11.752], [4.324, 1.887, 9.9], [4.424, 8.917, 12.808], [6.336, 0.711, 5.427], [4.694, 8.748, 10.209], [2.659, 7.098, 10.778], [6.229, 2.314, 7.466], [5.326, 6.762, 11.313], [2.895, 4.269, 12.816], [0.662, 1.818, 6.94], [0.393, 9.435, 6.333], [3.767, 2.085, 8.401], [6.037, 2.273, 5.868], [2.039, 2.406, 6.364], [8.977, 3.139, 8.138], [6.831, 1.205, 8.467], [0.07, 0.538, 12.622], [0.237, 0.528, 6.034], [6.647, 10.227, 7.846], [4.456, 2.57, 5.728], [3.451, 2.866, 6.983], [8.532, 9.038, 11.771], [1.895, 8.942, 5.891], [4.094, 3.281, 12.595], [9.952, 2.892, 6.855], [6.951, 3.549, 5.357], [3.434, 4.455, 7.265], [9.718, 8.455, 5.74], [8.378, 7.651, 6.275], [5.542, 4.047, 12.955], [4.397, 3.119, 10.939], [3.227, 8.516, 6.746], [9.054, 0.034, 12.172], [8.03, 4.697, 11.9], [1.004, 7.148, 13.961], [3.613, 6.975, 6.419], [4.095, 3.661, 18.582], [7.006, 8.813, 17.132], [6.135, 9.835, 6.348], [8.83, 6.098, 10.003], [0.512, 7.299, 9.184], [9.026, 7.996, 12.895], [0.296, 9.447, 7.946], [5.799, 5.492, 6.723], [10.319, 2.305, 15.302], [1.272, 9.809, 10.18], [1.546, 0.103, 21.113], [5.381, 8.858, 20.634], [6.482, 1.685, 16.844], [0.178, 0.107, 22.586], [1.516, 7.217, 18.973], [9.383, 1.853, 22.214], [1.546, 7.104, 21.112], [9.383, 8.852, 22.216], [5.136, 3.444, 15.426], [9.371, 10.277, 18.269], [3.613, 9.174, 17.762], [8.903, 9.979, 15.319], [5.426, 7.106, 22.592], [7.937, 6.914, 17.281], [8.238, 0.103, 22.642], [5.264, 5.213, 18.543], [2.658, 1.853, 20.83], [0.412, 5.486, 18.312], [5.204, 9.938, 15.044], [6.649, 3.531, 18.869], [0.179, 7.106, 22.587], [8.238, 3.604, 22.64], [4.131, 8.852, 22.217], [6.795, 7.104, 21.118], [9.505, 3.667, 9.607], [0.131, 5.359, 20.629], [10.262, 8.481, 14.738], [7.906, 1.854, 20.83], [6.584, 1.874, 14.075], [9.517, 7.277, 18.423], [7.792, 3.562, 16.991], [1.546, 3.604, 21.113], [5.405, 8.756, 18.477], [8.238, 7.103, 22.643], [5.427, 0.105, 22.591], [7.907, 5.354, 20.829], [6.625, 5.375, 17.034], [5.19, 1.984, 18.477], [7.909, 8.853, 20.83], [5.427, 3.605, 22.592], [4.13, 5.353, 22.218], [1.601, 5.817, 16.795], [1.006, 3.61, 18.914], [4.131, 1.852, 22.219], [8.015, 0.228, 16.925], [0.918, 8.681, 16.546], [0.132, 8.858, 20.63], [5.38, 5.358, 20.635], [4.278, 6.805, 17.935], [0.178, 3.605, 22.585], [2.986, 3.604, 22.64], [6.608, 7.068, 19.032], [0.17, 3.828, 15.037], [0.174, 1.803, 18.468], [3.935, 1.346, 17.049], [6.796, 0.102, 21.119], [6.212, 0.107, 18.958], [9.143, 4.968, 17.464], [8.742, 2.096, 15.717], [2.986, 0.103, 22.641], [2.719, 7.491, 16.862], [0.131, 1.858, 20.628], [2.66, 8.854, 20.826], [1.367, 0.136, 18.972], [9.382, 5.353, 22.215], [6.794, 3.604, 21.118], [5.38, 1.859, 20.634], [4.891, 1.41, 15.292], [8.894, 7.103, 15.468], [2.985, 7.103, 22.64], [0.268, 8.88, 18.51], [2.658, 5.354, 20.828], [3.422, 0.231, 12.495], [8.238, 1.01, 14.064], [6.124, 7.476, 14.124], [1.329, 5.923, 10.46], [6.198, 4.85, 11.372], [1.122, 5.047, 13.626], [8.809, 2.23, 18.157], [7.79, 6.244, 13.717], [0.89, 9.77, 13.19], [2.584, 0.185, 17.425], [1.972, 8.098, 12.612], [7.548, 4.332, 14.818], [3.925, 1.838, 13.371], [0.7, 1.63, 16.503]]}, "structure_after_r2SCAN": {"cell_angstrom": [10.5, 10.5, 28.0], "elements": "O O Si Si O O O O O Si O O O Si Si Si O O Si O Si O O Si O Si O Si O O O O O O O Si Si O Si O Si Si Si O O O Si Si O Si O O O O Si O O Si O O O O O O Si O O O O O Si O Hf O O O O Hf Hf Hf O O O O O Hf O Hf O Hf O O O O Hf Hf O O Hf O O O Hf Hf Hf O O O O Hf O O Hf O O Hf Hf O O O O O O O O Hf O Hf O O O O Hf O O O Hf Hf O Hf O O Hf O Li Li O Li Li Y O Y O Li Li O O O", "tags": "01011100010100111110101100111011011000000010000101000001101110110101001122121222111121212111222212121112122211222112112212211112111212212221121211111111111111", "positions_angstrom": [[4.548, 9.423, 6.398], [-0.193, 5.0, 11.938], [1.286, 8.733, 9.008], [1.498, 0.926, 9.947], [3.809, 7.802, 14.798], [3.096, 0.972, 10.432], [8.358, 1.677, 8.569], [8.595, 7.397, 7.862], [8.01, 4.345, 7.674], [4.126, 7.258, 10.092], [7.079, 8.586, 5.909], [0.704, 1.509, 11.201], [4.397, 6.359, 8.786], [4.321, 5.8, 7.289], [5.532, 8.537, 11.439], [5.067, 8.565, 14.134], [9.018, 8.817, 10.05], [10.491, 1.817, 13.542], [9.149, 4.742, 10.835], [0.946, 1.65, 8.551], [9.366, 7.428, 9.279], [2.76, 8.645, 8.32], [5.856, 1.336, 9.795], [6.229, 3.567, 13.965], [8.089, 6.135, 5.683], [7.242, 4.876, 6.329], [6.945, 9.27, 11.526], [4.327, 1.905, 9.888], [4.477, 9.06, 12.598], [6.336, 0.711, 5.427], [4.721, 8.816, 10.037], [2.716, 7.128, 10.792], [6.229, 2.314, 7.466], [5.408, 6.883, 11.184], [2.596, 4.396, 12.613], [0.662, 1.818, 6.94], [0.393, 9.435, 6.333], [3.767, 2.085, 8.401], [6.037, 2.273, 5.868], [2.039, 2.406, 6.364], [8.977, 3.139, 8.138], [6.831, 1.205, 8.467], [0.117, 0.649, 12.464], [0.237, 0.528, 6.034], [6.647, 10.227, 7.846], [4.456, 2.57, 5.728], [3.451, 2.866, 6.983], [8.566, 9.18, 11.565], [1.895, 8.942, 5.891], [3.861, 3.443, 12.452], [9.952, 2.892, 6.855], [6.951, 3.549, 5.357], [3.434, 4.455, 7.265], [9.718, 8.455, 5.74], [8.378, 7.651, 6.275], [5.273, 4.255, 12.813], [4.252, 3.221, 10.821], [3.227, 8.516, 6.746], [9.093, 0.163, 12.016], [7.74, 4.574, 11.582], [1.134, 7.131, 13.639], [3.613, 6.975, 6.419], [4.204, 3.626, 18.196], [7.035, 8.679, 16.677], [6.135, 9.835, 6.348], [8.848, 6.192, 10.107], [0.512, 7.299, 9.184], [9.085, 8.089, 12.613], [0.296, 9.447, 7.946], [5.799, 5.492, 6.723], [10.244, 2.167, 15.092], [1.299, 9.82, 10.169], [1.698, 0.033, 20.659], [5.532, 8.787, 20.18], [6.519, 1.646, 16.456], [0.329, 0.037, 22.132], [1.634, 7.149, 18.483], [9.535, 1.783, 21.759], [1.697, 7.033, 20.658], [9.535, 8.781, 21.762], [5.196, 3.477, 15.218], [9.427, 10.279, 17.848], [3.702, 9.115, 17.365], [8.944, 9.818, 15.01], [5.578, 7.036, 22.138], [8.056, 6.823, 16.856], [8.389, 0.033, 22.187], [5.4, 5.15, 18.096], [2.81, 1.783, 20.375], [0.487, 5.42, 17.882], [5.385, 10.001, 14.792], [6.759, 3.473, 18.415], [0.33, 7.036, 22.132], [8.389, 3.534, 22.186], [4.282, 8.782, 21.763], [6.946, 7.033, 20.664], [9.552, 3.724, 9.572], [0.282, 5.289, 20.174], [10.364, 8.48, 14.384], [8.057, 1.783, 20.376], [6.462, 2.001, 13.61], [9.616, 7.282, 18.006], [7.935, 3.521, 16.548], [1.697, 3.533, 20.658], [5.494, 8.661, 18.05], [8.389, 7.032, 22.188], [5.578, 0.035, 22.136], [8.058, 5.284, 20.375], [6.729, 5.332, 16.573], [5.268, 1.95, 18.078], [8.06, 8.782, 20.376], [5.578, 3.535, 22.138], [4.282, 5.283, 21.764], [1.596, 5.766, 16.236], [1.157, 3.569, 18.454], [4.282, 1.782, 21.765], [7.962, 0.08, 16.56], [1.052, 8.68, 16.157], [0.283, 8.788, 20.175], [5.532, 5.288, 20.18], [4.361, 6.728, 17.512], [0.329, 3.534, 22.13], [3.137, 3.534, 22.186], [6.72, 6.986, 18.59], [-0.172, 3.752, 15.248], [0.293, 1.764, 18.068], [3.941, 1.317, 16.702], [6.947, 0.032, 20.664], [6.382, 0.014, 18.471], [9.137, 5.003, 17.261], [8.662, 1.825, 15.33], [3.137, 0.033, 22.186], [2.808, 7.457, 16.491], [0.282, 1.788, 20.173], [2.811, 8.784, 20.372], [1.48, 0.068, 18.544], [9.534, 5.283, 21.76], [6.946, 3.534, 20.664], [5.531, 1.788, 20.18], [4.893, 1.464, 14.973], [9.082, 6.937, 15.053], [3.136, 7.033, 22.185], [0.324, 8.867, 18.077], [2.81, 5.284, 20.374], [3.257, 0.297, 12.357], [8.027, 1.041, 13.63], [6.282, 7.596, 13.737], [1.584, 5.643, 11.226], [5.974, 4.872, 11.138], [1.029, 5.051, 14.012], [8.997, 2.332, 17.746], [7.909, 6.237, 13.263], [0.941, 9.892, 13.049], [2.602, 0.096, 16.952], [2.362, 7.994, 12.534], [7.574, 4.337, 14.393], [3.729, 1.993, 13.224], [0.758, 1.422, 16.11]]}, "run_times": ["melt and quench of 2 cells with the learned potential PET-MAD, 64 runs (158 atoms): 1,985 to 5,179 s each on 4 vCPUs (AMD EPYC, Intel Xeon).", "r²SCAN relaxation, 127 runs (158 atoms): 90 to 595 s each on 16 vCPUs (AMD EPYC, Intel Xeon).", "HSE06 single point, 4 runs (158 atoms): 403 to 1,016 s each on 16 vCPUs (AMD EPYC, Intel Xeon)."]}